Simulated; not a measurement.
{"reaction": "SbCl2(NEt2) → SbCl2 + NEt2", "what": "Loss of NEt2 from dichloro(diethylamido)antimony as a radical, in the gas", "ligands": {"NEt2": "diethylamido"}, "about": "Each species is calculated as one uncharged molecule in vacuum, in its lowest form found, whatever its form in a real solid, liquid or vapour. Molecules are chosen to fill series, and some have never been made.", "series": ["Loss of NEt2 from MCl2(NEt2) as a radical, in the gas", "Loss of X from SbCl2X as a radical, in the gas", "Loss of NEt2 from Sb(NEt2)Z2 as a radical, in the gas"], "method": {"program": "The DFT code, in Gaussian basis sets, with all electrons and scalar relativity (X2C).", "structures": "Shapes, conformers and spins were searched with the learned potential OrbMol-v2. The lowest few of each spin were then relaxed in PBE0-D3(BJ), which also gave the harmonic vibrations. That used x2c-TZVPPall on C and H, and the energies' basis on other atoms.", "energies": "Single points on those structures, each with a search for lower electronic states, in x2c-TZVPPall (quadruple zeta from K on) with added diffuse functions, and with no counterpoise correction. Open shells are unrestricted, and so is a singlet where that lowers it. Each species has the spin that is lowest in ωB97M-V, which is the main method. ωB97M(2) is a double hybrid.", "CCSD(T)": "On restricted Hartree–Fock orbitals, in x2c-TZVPPall, plus MP2's change on going to x2c-QZVPPall with added diffuse functions. Hf to Hg instead have cc-pwCVTZ-PP and cc-pwCVQZ-PP, with core potentials. The valence is correlated, with any shells just under it, and the rest is frozen. It isn't extrapolated to a complete basis.", "thermal_terms": "An ideal gas at 1 bar, of rigid rotors with PBE0-D3(BJ)'s unscaled harmonic vibrations. The entropy of modes under about 100 cm⁻¹ is damped by Grimme's formula. Only one conformer counts, so entropies and free energies of floppy molecules are rough. All the methods share these terms, and the spin–orbit shift.", "charges_and_bond_orders": "Intrinsic charges and spin populations come from the DFT code's own form of intrinsic atomic orbitals, and bond orders are Wiberg–Mayer indices in similar orbitals.", "spin_orbit_coupling": "Its shift is that of self-consistent two-component PBE0, in a triple-zeta basis with spin–orbit core potentials on heavy atoms. A light degenerate radical has its first-order lowering instead, and a free F, Cl or Br atom has its hydride's shift plus that lowering (an atom's from the DFT code's built-in PBE atom)."}, "check_against_measurements": "This reaction counts as unchecked, as the check had too few cases like it. On 36 measured main-group bond enthalpies (nearly all to H, halogens or alkyls, and none of them to Ga or In), ωB97M-V is off by a mean of 10 kJ/mol (3.1%), and passes the marks that were set beforehand.", "check_of_the_search": "Of 139 random reactions that were searched again, with 2.5 times the effort and other random starts, 0 of 263 species and 2 of 32 saddles came out over 4 kJ/mol lower. The largest fall in a barrier was 41 kJ/mol (13%). The reaction enthalpies moved by a mean of 0.1 kJ/mol (0.04%). That leaves out 1 whose repeat hadn't ended.", "products_less_reactants": {"enthalpy_at_298_K_kJ_per_mol": {"ωB97M-V": 228.6, "PBE0-D3(BJ)": 221.9, "r²SCAN-D4": 209.6, "ωB97M(2)": 242.5, "CCSD(T)": 238.9}, "agreement": "The 5 values agree on its sign. They span 33 kJ/mol, or 14% of ωB97M-V's.", "its_parts_kJ_per_mol": {"ωB97M-V electronic energy": 242.4, "spin–orbit shift": -1.6, "PBE0-D3(BJ) zero-point energy": -12.7, "heating to 298 K": 0.5}, "PBE0-D3(BJ)_entropy_at_298_K_J_per_mol_K": 180, "ωB97M-V_Gibbs_energy_at_1_bar_kJ_per_mol": {"298 K": 175, "500 K": 137, "700 K": 100}, "D3(BJ)_dispersion's_part_of_PBE0's_value_kJ_per_mol": 21.8}, "the_broken_bond_in_PBE0-D3(BJ)": {"ligand": "NEt2", "distances_Å": {"Sb–N": 1.974}, "bond_order": 0.96, "relaxed_force_constant_N_per_m": 339, "ligand's_intrinsic_charge_e": -0.27, "ligand's_Bader_charge_e": -0.45, "electronic_energy_to_part_the_unrelaxed_fragments_kJ_per_mol": 256, "their_relaxation_afterwards_kJ_per_mol": {"the rest": -3, "the ligand": -19}}, "ceilings_on_the_rate": {"method": "A rough ceiling, as no path was searched: the equilibrium constant, times the rate at which the two products would rejoin if every collision of hard spheres 5 Å across did so, and at most kT/h. A barrier to rejoining, a change of spin or the need to line up makes the real rate lower, perhaps by powers of ten. It's the forward rate alone, in the high-pressure limit, so a small molecule at a reactor's pressure can be far slower, and a surface far faster. The rates aren't checked against measurements, and an error of 10 kJ/mol changes one 8-fold at 300 °C. The methods share their entropies, whose error can be tenfold too, and isn't in the spread.", "200 °C": {"log10_of_the_rate_per_s": {"ωB97M-V": -6.0, "PBE0-D3(BJ)": -5.2, "r²SCAN-D4": -3.9, "ωB97M(2)": -7.5, "CCSD(T)": -7.1}, "spread_across_methods_in_powers_of_ten": 3.6, "in_ωB97M-V": {"set_by": "the products' parting", "ΔH_kJ_per_mol": 227, "log10_of_the_prefactor_of_exp(−ΔH/RT)_per_s": 19.1}}, "300 °C": {"log10_of_the_rate_per_s": {"ωB97M-V": -1.6, "PBE0-D3(BJ)": -0.9, "r²SCAN-D4": 0.2, "ωB97M(2)": -2.8, "CCSD(T)": -2.5}, "spread_across_methods_in_powers_of_ten": 3.0, "in_ωB97M-V": {"set_by": "the products' parting", "ΔH_kJ_per_mol": 226, "log10_of_the_prefactor_of_exp(−ΔH/RT)_per_s": 19.0}}, "400 °C": {"log10_of_the_rate_per_s": {"ωB97M-V": 1.5, "PBE0-D3(BJ)": 2.1, "r²SCAN-D4": 3.0, "ωB97M(2)": 0.5, "CCSD(T)": 0.7}, "spread_across_methods_in_powers_of_ten": 2.6, "in_ωB97M-V": {"set_by": "the products' parting", "ΔH_kJ_per_mol": 224, "log10_of_the_prefactor_of_exp(−ΔH/RT)_per_s": 18.9}}}, "species": [{"species": "SbCl2(NEt2)", "name": "dichloro(diethylamido)antimony", "formula": "C4H10Cl2NSb", "spin": "singlet", "starts_relaxed": {"by the learned potential": 32, "by DFT, until clearly higher": 3}, "in_PBE0-D3(BJ)": {"bonds_to_the_centre": [{"ligand": "Cl", "count": 1, "distances_Å": {"Sb–Cl": 2.36}, "bond_order": 0.8, "relaxed_force_constant_N_per_m": 176, "ligand's_intrinsic_charge_e": -0.4}, {"ligand": "Cl", "count": 1, "distances_Å": {"Sb–Cl": 2.37}, "bond_order": 0.78, "relaxed_force_constant_N_per_m": 173, "ligand's_intrinsic_charge_e": -0.41}, {"ligand": "NEt2", "count": 1, "distances_Å": {"Sb–N": 1.974}, "bond_order": 0.96, "relaxed_force_constant_N_per_m": 339, "ligand's_intrinsic_charge_e": -0.27}], "angles_degrees": {"Cl–Sb–Cl": [93], "Cl–Sb–N": [97, 99]}, "centre's_charge_e": {"intrinsic": 1.08, "Bader": 1.61}, "dipole_moment_D": 3.7, "highest_filled_level_eV": -6.85, "orbital_gap_eV": 5.45, "zero_point_energy_kJ_per_mol": 370.5, "entropy_at_298_K_J_per_mol_K": 467, "strongest_harmonic_infrared_bands_[cm⁻¹,km/mol]": [[334, 68], [1044, 68], [1226, 63], [3051, 64], [3128, 68]], "atoms_Å": "Sb 0.000 0.000 0.000; Cl 0.767 -1.728 -1.412; Cl -0.339 1.509 -1.796; C -2.987 -2.641 -0.756; C -2.646 -1.167 -0.893; N -1.848 -0.663 0.208; C -2.503 -0.473 1.488; C -3.523 0.655 1.512; H -2.075 -3.238 -0.716; H -3.569 -2.841 0.145; H -3.580 -2.972 -1.611; H -2.089 -1.010 -1.820; H -3.562 -0.574 -0.991; H -2.978 -1.411 1.798; H -1.733 -0.274 2.243; H -4.338 0.475 0.811; H -3.056 1.605 1.247; H -3.960 0.750 2.508"}}, {"species": "SbCl2", "name": "antimony dichloride", "formula": "Cl2Sb", "spin": "doublet", "⟨S²⟩_in_ωB97M-V": 0.754, "starts_relaxed": {"by the learned potential": 8, "by DFT, until clearly higher": 3}, "in_PBE0-D3(BJ)": {"bonds_to_the_centre": [{"ligand": "Cl", "count": 2, "distances_Å": {"Sb–Cl": 2.336}, "bond_order": 0.94, "relaxed_force_constant_N_per_m": 220, "ligand's_intrinsic_charge_e": -0.35}], "angles_degrees": {"Cl–Sb–Cl": [98]}, "centre's_charge_e": {"intrinsic": 0.7, "Bader": 1.08}, "centre's_intrinsic_spin_population": 0.9, "dipole_moment_D": 2.43, "highest_filled_level_eV": -6.36, "orbital_gap_eV": 3.0, "zero_point_energy_kJ_per_mol": 5.2, "entropy_at_298_K_J_per_mol_K": 310, "strongest_harmonic_infrared_bands_[cm⁻¹,km/mol]": [[126, 2], [361, 79], [379, 32]], "atoms_Å": "Sb 0.000 0.000 0.000; Cl 1.176 -1.853 0.801; Cl -2.117 -0.566 0.812"}}, {"species": "NEt2", "name": "diethylaminyl radical", "formula": "C4H10N", "smiles": "CC[N]CC", "spin": "doublet", "⟨S²⟩_in_ωB97M-V": 0.754}], "run_times": ["search over shapes, conformers and spins, with the learned potential OrbMol-v2, 3 runs (3 to 18 atoms): 16 to 138 s each on 4 vCPUs (AMD EPYC).", "PBE0-D3(BJ) relaxations and vibrations, in the DFT code (18 atoms): 470 s on 8 vCPUs (AMD EPYC).", "single points in four functionals, with PBE0's charges and bond orders, in the DFT code (18 atoms): 219 s on 8 vCPUs (AMD EPYC).", "PBE0-D3(BJ) relaxations and vibrations, in the DFT code, 2 runs (3 to 15 atoms): 48 to 115 s each on 4 vCPUs (AMD EPYC).", "single points in four functionals, with PBE0's charges and bond orders, in the DFT code, 2 runs (3 to 15 atoms): 29 to 64 s each on 4 vCPUs (AMD EPYC).", "PBE0 single points without and with spin–orbit coupling, in the DFT code (18 atoms): 18 s on 8 vCPUs (Intel Xeon).", "CCSD(T) in a triple-zeta basis, and MP2 in a quadruple-zeta one, in the DFT code (18 atoms): 235 s on 32 vCPUs (AMD EPYC).", "PBE0 single points without and with spin–orbit coupling, in the DFT code, 2 runs (3 to 15 atoms): 18 to 57 s each on 4 vCPUs (AMD EPYC).", "CCSD(T) in a triple-zeta basis, and MP2 in a quadruple-zeta one, in the DFT code (3 atoms): 17 s on 8 vCPUs (AMD EPYC).", "CCSD(T) in a triple-zeta basis, and MP2 in a quadruple-zeta one, in the DFT code (15 atoms): 129 s on 16 vCPUs (AMD EPYC).", "PBE0-D3(BJ) single points of the two unrelaxed fragments, in the DFT code (3 atoms): 13 s on 4 vCPUs (AMD EPYC)."]}